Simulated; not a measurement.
{"series": "Substitutional N at the perfect screw dislocation (glide set) in diamond-cubic elements", "what_changes": "the host", "about": "These values are gathered from the members' own records, and the series may have further members that aren't given here. A pair of members is compared in the methods that have both. The methods disagree on it if two put it in opposite orders, each by more than any stated margin, and it's otherwise too close to tell if one is within that margin. Signs are counted likewise. A percentage is null where the mean size is within the margin. Agreement between methods doesn't show that they're right.", "quantities": [{"quantity": "the binding energy at the best place found, with the Fermi level at mid-gap unless a note says otherwise, in eV (positive for attraction)", "methods_and_checks": ["Plane-wave PAW DFT, on periodic arrays of dislocations 1 to 4 nm apart. r²SCAN relaxed the structures, and the other methods are single points. This kind of calculation missed its small check against measurements. In Si, r²SCAN binds neutral O 44% and neutral B 90% more strongly than measured, and neutral Au 53% more weakly, though measurements average over sites. A weaker check of sites, mostly against images of nitride alloys, passed with 9 of 10: in eight cases in GaN, AlN and diamond (four from one experiment) r²SCAN puts the solute on the observed side of the core, as its size alone would, and in GaN it picks the dislocation that gathers more Al, but not the one that gathers more Mg. Binding energies in other hosts, and the charge levels, are unchecked."], "members": [{"member": "Si", "note": "Its record lists doubts.", "r²SCAN": 1.54, "HSE06": 1.59, "dielectric-dependent r²SCAN hybrid": 1.59}, {"member": "Ge", "note": "Its charge is −1 at the core and −1 in the perfect crystal. Its Fermi level is 48% of the way up the gap. In r²SCAN the clean cell would itself take up charge at that Fermi level, so the neutral line isn't the true reference there. Its record lists other doubts.", "r²SCAN": 1.61, "HSE06": 1.67, "dielectric-dependent r²SCAN hybrid": 1.65}], "agreement": {"margin": 0.03, "all methods": {"on_each_member's_sign": {"agree": 2, "disagree": 0}, "on_each_pair's_order": {"agree": 1, "disagree": 0}}, "HSE06 against r²SCAN": {"on_each_member's_sign": {"agree": 2, "disagree": 0}, "on_each_pair's_order": {"agree": 1, "disagree": 0}, "mean_difference": 0.055, "mean_absolute_difference_as_percent_of_the_mean_size": 3.5, "mean_absolute_difference_in_changes_between_members_as_percent_of_their_mean_size": 14.3}, "dielectric-dependent r²SCAN hybrid against r²SCAN": {"on_each_member's_sign": {"agree": 2, "disagree": 0}, "on_each_pair's_order": {"agree": 1, "disagree": 0}, "mean_difference": 0.045, "mean_absolute_difference_as_percent_of_the_mean_size": 2.9, "mean_absolute_difference_in_changes_between_members_as_percent_of_their_mean_size": 14.3}}}]}